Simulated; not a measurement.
{"formula": "C16H14Cl2Mo2N6O5", "space_group": "P-1", "property": "electric field gradients and quadrupole couplings", "method": {"name": "r²SCAN+rVV10", "program": "dft", "known_error": "In our tests on 74 crystals, 83 quadrupole couplings of various elements lay typically 10% from the measured ones, and within 25% four times in five, though small ones can be far off."}, "notes": ["The gradients are for atoms at rest. Vzz is the tensor's principal value of largest size. A coupling is the size of eQVzz/h, for the isotope's tabulated quadrupole moment Q (Stone, IAEA, INDC(NDS)-0833, 2021). A site's number counts its element's sites in the structure's order.", "Our tests had no ²H, and no ¹⁴N in a molecule. Where water or a CH₃, NH₃ or NH₄ group turns, a measured coupling is an average, and can be far smaller.", "The remaining notes are on the crystal's structure and ground state.", "In a crystal of molecules, the gap in r²SCAN+rVV10 was typically 35 to 45% narrower than by G₀W₀ in our tests."], "caution": "Some of these results are doubtful; see the notes after them.", "values": {"sites": {"Mo": {"Vzz_1e21_V_per_m2": -10.3, "asymmetry": 0.82, "isotope": "95Mo", "quadrupole_coupling_size_MHz": 5.5, "highest_NQR_line_MHz": 1.5}, "C1": {"Vzz_1e21_V_per_m2": -2.34, "asymmetry": 0.95}, "C2": {"Vzz_1e21_V_per_m2": 3.1, "asymmetry": 0.21}, "C3": {"Vzz_1e21_V_per_m2": 2.97, "asymmetry": 0.92}, "C4": {"Vzz_1e21_V_per_m2": 3.95, "asymmetry": 0.02}, "C5": {"Vzz_1e21_V_per_m2": -1.73, "asymmetry": 0.57}, "C6": {"Vzz_1e21_V_per_m2": 3.07, "asymmetry": 0.09}, "C7": {"Vzz_1e21_V_per_m2": 1.6, "asymmetry": 0.6}, "C8": {"Vzz_1e21_V_per_m2": -2.85, "asymmetry": 0.27}, "O1": {"Vzz_1e21_V_per_m2": 7.29, "asymmetry": 0.35, "isotope": "17O", "quadrupole_coupling_size_MHz": 4.51, "highest_NQR_line_MHz": 1.32}, "O2": {"Vzz_1e21_V_per_m2": 4.93, "asymmetry": 0.32, "isotope": "17O", "quadrupole_coupling_size_MHz": 3.05, "highest_NQR_line_MHz": 0.897}, "O3": {"Vzz_1e21_V_per_m2": 4.54, "asymmetry": 0.42, "isotope": "17O", "quadrupole_coupling_size_MHz": 2.81, "highest_NQR_line_MHz": 0.817}, "N1": {"Vzz_1e21_V_per_m2": -5.89, "asymmetry": 0.04, "isotope": "14N", "quadrupole_coupling_size_MHz": 2.91, "highest_NQR_line_MHz": 2.21}, "N2": {"Vzz_1e21_V_per_m2": 7.38, "asymmetry": 0.62, "isotope": "14N", "quadrupole_coupling_size_MHz": 3.65, "highest_NQR_line_MHz": 3.3}, "N3": {"Vzz_1e21_V_per_m2": 6.04, "asymmetry": 0.81, "isotope": "14N", "quadrupole_coupling_size_MHz": 2.99, "highest_NQR_line_MHz": 2.84}, "H1": {"Vzz_1e21_V_per_m2": 2.79, "asymmetry": 0.07, "isotope": "2H", "quadrupole_coupling_size_MHz": 0.193, "highest_NQR_line_MHz": 0.148}, "H2": {"Vzz_1e21_V_per_m2": 2.82, "asymmetry": 0.08, "isotope": "2H", "quadrupole_coupling_size_MHz": 0.195, "highest_NQR_line_MHz": 0.15}, "H3": {"Vzz_1e21_V_per_m2": 2.83, "asymmetry": 0.04, "isotope": "2H", "quadrupole_coupling_size_MHz": 0.196, "highest_NQR_line_MHz": 0.149}, "H4": {"Vzz_1e21_V_per_m2": 2.91, "asymmetry": 0.07, "isotope": "2H", "quadrupole_coupling_size_MHz": 0.201, "highest_NQR_line_MHz": 0.154}, "H5": {"Vzz_1e21_V_per_m2": 2.75, "asymmetry": 0.08, "isotope": "2H", "quadrupole_coupling_size_MHz": 0.19, "highest_NQR_line_MHz": 0.146}, "H6": {"Vzz_1e21_V_per_m2": 2.84, "asymmetry": 0.07, "isotope": "2H", "quadrupole_coupling_size_MHz": 0.196, "highest_NQR_line_MHz": 0.151}, "H7": {"Vzz_1e21_V_per_m2": 2.86, "asymmetry": 0.17, "isotope": "2H", "quadrupole_coupling_size_MHz": 0.197, "highest_NQR_line_MHz": 0.156}, "Cl": {"Vzz_1e21_V_per_m2": 14.2, "asymmetry": 0.18, "Vzz_axis": "towards a neighbouring Mo", "isotope": "35Cl", "quadrupole_coupling_size_MHz": 28.0, "highest_NQR_line_MHz": 14.1}}}, "structure": {"cell": {"a": 7.573, "b": 7.721, "c": 9.938, "alpha": 69.36, "beta": 83.63, "gamma": 73.86}, "sites": [["Mo", "2i", 0.1041, 0.0454, 0.1428], ["C", "2i", 0.0409, 0.6225, 0.2855], ["C", "2i", 0.0482, 0.5229, 0.6533], ["C", "2i", 0.2131, 0.1514, 0.6737], ["C", "2i", 0.226, 0.4771, 0.6013], ["C", "2i", 0.2278, 0.5901, 0.2293], ["C", "2i", 0.3099, 0.2888, 0.6109], ["C", "2i", 0.3636, 0.4236, 0.23], ["C", "2i", 0.4865, 0.5112, 0.8388], ["O", "1a", 0, 0, 0], ["O", "2i", 0.0702, 0.7708, 0.8367], ["O", "2i", 0.2791, 0.1401, 0.0483], ["N", "2i", 0.0415, 0.1944, 0.7245], ["N", "2i", 0.2924, 0.745, 0.1645], ["N", "2i", 0.4649, 0.6809, 0.1238], ["H", "2i", 0.0214, 0.3313, 0.3537], ["H", "2i", 0.2721, 0.0024, 0.6839], ["H", "2i", 0.2969, 0.5889, 0.5522], ["H", "2i", 0.3533, 0.2776, 0.2735], ["H", "2i", 0.3499, 0.586, 0.8623], ["H", "2i", 0.4489, 0.2463, 0.5723], ["H", "2i", 0.4569, 0.2274, 0.9341], ["Cl", "2i", 0.2201, 0.969, 0.3796]], "relaxed_in": "r²SCAN+rVV10", "starting_structure": "a measured one from the Crystallography Open Database"}, "ground_state": {"method": "r²SCAN+rVV10", "program": "dft", "energy_above_hull_meV_per_atom": 232, "magnetic_order": "none"}, "notes_on_the_results": {"notes": ["By Löwdin's projections, Cl's p orbital along the axis of Vzz holds 1.68 electrons, and the two across it 1.91 each on average. These counts move charge from anions to cations, so they compare only between sites with like neighbours, and to about 0.03 electron. In our tests such counts followed large changes of a gradient, but not always those of about 10%.", "Where the asymmetry is near 1, Vzz's sign and axis say little."]}, "run_times": {"this_property": ["r²SCAN+rVV10 single point with electric field gradients (45 atoms, 90 k-points): 33 s on 16 vCPUs (Intel Xeon).", "r²SCAN+rVV10 single point (45 atoms, 90 k-points): 56 s on 16 vCPUs (Intel Xeon).", "Together these used 24 vCPU-minutes."]}}